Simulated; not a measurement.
{"formula": "NaTl4In3Br8", "space_group": "R-3m", "property": "band gap", "method": {"name": "HSE06, without phonons or spin–orbit coupling, but for the values that name the coupling", "program": "dft", "known_error": "In our tests on 150 semiconductors to which it gave 1 to 4 eV, HSE06 missed the measured gap by 0.3 eV on average, and was up to about 1 eV too narrow in ionic ones."}, "notes": ["Whether the gap is direct is left open, since the calculated cell is nearly 4 copies of a smaller one, whose bands it folds together.", "The change that spin–orbit coupling makes to the gap is from HSE06 made self-consistent with it.", "In our tests on five halides of Tl or Pb, HSE06's gap with the coupling was 0.4 to 1.0 eV narrower than the measured one."], "structure": {"cell": {"a": 9.23, "c": 22.459}, "sites": [["Na", "3a", 0, 0, 0], ["Tl", "3b", 0, 0, 0.5], ["Tl", "9d", 0.5, 0, 0.5], ["In", "9e", 0.5, 0, 0], ["Br", "6c", 0, 0, 0.251], ["Br", "18h", 0.1589, 0.8411, 0.0786]], "relaxed_in": "r²SCAN+rVV10", "starting_structure": "a calculated one from the Alexandria database"}, "values": {"band_gap_eV": 1.97, "gap_type": null, "least_direct_gap_eV": null, "band_gap_with_spin_orbit_eV": 1.85}, "ground_state": {"method": "r²SCAN+rVV10", "program": "dft", "energy_above_hull_meV_per_atom": 56, "band_gap_eV": 1.58, "band_gap_with_spin_orbit_eV": 1.46, "magnetic_order": "none"}, "run_times": {"this_property": ["HSE06 single point, 2 runs (16 atoms): 13 s (2×2×2 k-mesh) and 19 s (16 k-points) on 16 vCPUs (Intel Xeon).", "HSE06+SOC single point (16 atoms, 2×2×2 k-mesh): 66 s on 16 vCPUs (Intel Xeon).", "Together these used 26 vCPU-minutes."]}}